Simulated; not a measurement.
{"formula": "Pd3SnSb", "space_group": "Cm", "property": "plasma frequency and Fermi velocity", "method": {"name": "r²SCAN", "program": "The DFT code and BoltzTraP2 26.3.1", "known_error": "In our tests on 28 metals, its plasma frequencies missed the measured ones by 13% in the median and were mostly too high, most of all in the magnets Fe and FeSn, at 1.7 and 2.6 times the measured."}, "notes": ["BoltzTraP2 interpolated the bands from 573 irreducible k-points. The sums over the Fermi surface are at 300 K, without spin–orbit coupling. The plasma frequency is Drude's, unscreened. All electrons are taken to have one mean free path λ, which isn't calculated. Correlations that make electrons heavier are left out."], "structure": {"cell": {"a": 7.982, "b": 4.318, "c": 5.571, "beta": 95.25}, "sites": [["Pd", "2a", 0, 0, 0], ["Pd", "2a", 0.077, 0, 0.5218], ["Pd", "2a", 0.3658, 0, 0.2545], ["Sn", "2a", 0.6905, 0, 0.2371], ["Sb", "2a", 0.3901, 0, 0.7423]], "relaxed_in": "r²SCAN", "starting_structure": "a calculated one from the Alexandria database"}, "values": {"plasma_frequency_eV": 4.82, "rms_fermi_velocity_1e5_m_per_s": 6.83, "resistivity_times_mean_free_path_1e-16_ohm_m2": 15.1, "lowest_plasma_frequency_eV": 3.92, "highest_plasma_frequency_eV": 5.34, "resistivity_times_mean_free_path_along_best_axis_1e-16_ohm_m2": 13.1, "resistivity_times_mean_free_path_along_worst_axis_1e-16_ohm_m2": 20.7}, "ground_state": {"method": "r²SCAN", "program": "dft", "energy_above_hull_meV_per_atom": 78, "magnetic_order": "none"}, "notes_on_the_results": {"notes": ["The plasma frequency is 5.34 eV along b, 5.08 at 2° from the normal to the bc plane and 3.92 at 2° from c, with a root mean square of 4.82. On their own k-mesh, these sums have 0.36 states per eV and atom at the Fermi level.", "The resistivity times λ is 13.1 × 10⁻¹⁶ Ω m² along b, 13.6 normal to the bc plane and 20.7 along c, with a harmonic mean of 15.1."]}, "run_times": {"this_property": ["r²SCAN single point with band energies, 2 runs (5 atoms, 480 k-points): 29 s (bands at 234 k-points) and 34 s (bands at 320 k-points) on 4 vCPUs (AMD EPYC).", "r²SCAN single point with band energies (5 atoms, 480 k-points, bands at 573 k-points): 13 s on 16 vCPUs (AMD EPYC).", "BoltzTraP2, band interpolation and Boltzmann transport, 2 runs (5 atoms, 4 bands): 7 s (234 irreducible k-points) and 7 s (573 irreducible k-points) on 4 vCPUs (Intel Xeon).", "Together these used 8.6 vCPU-minutes."]}}